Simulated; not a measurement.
{"formula": "PbS2", "space_group": "I4/mcm", "property": "dielectric response", "method": {"name": "r²SCAN perturbation theory, at 0 K", "program": "dft", "known_error": "In our tests of r²SCAN on salts of Pb or Bi, without spin–orbit coupling, the static permittivity was typically 17% from the measured one and up to 68% (12 crystals), and the electronic permittivity was typically 26% too low where it was over 10 (6 crystals)."}, "notes": ["The indices and the reflectance, at normal incidence, hold well below the gap and above the vibrations, and the polarisability is by Clausius and Mossotti's relation. A single permittivity is a mean over directions, and the single index and the reflectance follow from the mean electronic permittivity. The principal indices are listed lowest first, and the birefringence is their spread.", "Tensors have x along a and y in the plane of a and b, and a Born tensor is that of the atom at its site's listed position, with a row for each direction of the field.", "The listed frequencies are harmonic, at Γ and transverse, with each degenerate set given once. Stability away from Γ wasn't calculated.", "The remaining notes are on the crystal's structure and ground state.", "Without spin–orbit coupling, the gap in r²SCAN of a compound of Pb, Bi or Po can be far wider than the real one, as it is in PbTe and Bi₂Te₃.", "With spin–orbit coupling a gap in r²SCAN is usually too narrow, so it needn't be nearer the real one than the gap without."], "caution": "Some of these results are doubtful; see the notes after them.", "values": {"static_permittivity": 81.2, "electronic_permittivity": 11.8, "ionic_permittivity": 69.4, "refractive_index": 3.44, "principal_refractive_indices": [3.329, 3.487, 3.487], "birefringence": 0.158, "reflectance_below_the_gap": 0.301, "electronic_polarisability_Å3_per_formula_unit": 13.4, "static_permittivity_tensor": [[55.1, 0, 0], [0, 55.1, 0], [0, 0, 133]], "electronic_permittivity_tensor": [[12.2, 0, 0], [0, 12.2, 0], [0, 0, 11.1]], "born_charges_e": [{"site": "Pb", "mean": 4.42, "tensor": [[4.29, 0, 0], [0, 4.29, 0], [0, 0, 4.7]]}, {"site": "S", "mean": -2.21, "tensor": [[-2.14, 1.03, 0], [1.03, -2.14, 0], [0, 0, -2.35]]}], "infrared_active_frequencies_cm-1": [50, 81, 168], "permittivity_that_each_adds": [40.8, 27.9, 0.73], "other_optical_frequencies_cm-1": [42, 49, 83, 150, 161, 233, 481, 497], "highest_polar_longitudinal_frequency_cm-1": 194}, "structure": {"cell": {"a": 6.153, "c": 7.552}, "sites": [["Pb", "4a", 0, 0, 0.25], ["S", "8h", 0.1194, 0.6194, 0]], "relaxed_in": "r²SCAN", "starting_structure": "a calculated one from the Materials Project"}, "ground_state": {"method": "r²SCAN", "program": "dft", "energy_above_hull_meV_per_atom": 45, "magnetic_order": "none"}, "notes_on_the_results": {"notes": ["The least direct gap is only 1.04 eV in r²SCAN, whose gaps are usually too narrow, and spin–orbit coupling is left out, so the electronic permittivity and the figures that follow from it may be far off.", "Of the 69.4 that the ions add to the mean permittivity, 40.8 comes from the vibration at 50 cm⁻¹ (kinetic energy 76% S and 24% Pb) and 27.9 from that at 81 cm⁻¹ (76% S and 24% Pb). The polar vibrations' mean frequency, weighted by what each adds and taken over inverse squares, is 58 cm⁻¹.", "The lowest optical vibration's kinetic energy is 98% Pb, and the highest one's 100% S.", "Spin–orbit coupling closes the gap in r²SCAN, so these values, which leave it out, may be far off.", "The structure's symmetry forbids piezoelectricity."]}, "run_times": {"this_property": ["r²SCAN DFPT Γ-point phonons, permittivity and Born charges with their ground state (6 atoms, 144 k-points, 8×8×8 k-mesh for the density and further k-points of its own for the field's response): 34 s on 16 vCPUs (AMD EPYC).", "r²SCAN DFPT Γ-point phonons with their ground state (6 atoms, 9×9×9 k-mesh): 28 s on 16 vCPUs (AMD EPYC).", "Together these used 17 vCPU-minutes."]}}